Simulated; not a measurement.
{"material": "amorphous SiO₂/largely crystalline HfO₂ with an oxide layer of 75% La and 25% Tc", "family": "dipole layers between amorphous silica and largely crystalline hafnia", "design": {"dopant": "La", "codopant": "Tc", "share": 25}, "added_cations_1e14_per_cm2": {"La": 5.44, "Tc": 1.81}, "method": "Learned potentials made this structure. NEP89 quenched the two films, and PET-MAD relaxed them, and then, with every mass set to 25 u, melted the middle of the stack at 5000 K, held it at 3200 K for 4.5 ps, cooled it to 1400 K in 9 ps and then to 100 K, and relaxed it. r²SCAN at 500 eV (PAW, Γ point, dipole correction) then relaxed it for up to 12 steps, towards 0.12 eV/Å. Atoms tagged 0 stayed where the potentials put them, and those tagged 2 moved as one body. The undoped stacks' and crystalline oxides' values were calculated beforehand in the DFT code, with the same PAW files. A threshold shift is the vacuum step of a blank, which is the same stack with a layer of HfO₂, less this stack's. In trials with Tc alone, no chain of bonds joined the silica to the hafnia in 8 of 11 cells. The shift of such a cell is that of two separate faces with the oxide between them, and not of a bonded gate stack.", "check_against_measurements": "This method missed its check: for six elements, differences between mean shifts were 0.32 V off, where 0.25 was allowed and predicting no change gives 0.44. That supports a large change's direction, and not its size. The other quantities are unchecked. No measured shift was compared for Tc.", "limits": "There is no silicon channel, gate metal or fixed charge, and the layer was put at the interface by hand. The potentials have no explicit long-range electrostatics. PET-MAD's energies favour large dipoles more than r²SCAN's do, so it probably exaggerates differences between layers. The slab's free faces can set its gap. The melt's height is fixed by an assumed volume for each oxide, which the added thickness mostly repeats.", "note": "This is one small glass. Its step scatters from glass to glass by 0.6 to 1.2 V, depending on the layer, so only the mean of many is a prediction. A state's shares are as the DFT code divides it among the atoms, and another division would give other shares.", "zero_of_the_shifts": "The blank only adds HfO₂ to HfO₂, which should shift nothing, yet its vacuum step lies 0.26 ± 0.05 V from that of the stack with no layer, for an unknown cause. So the zero of these shifts is unsure by about that much, and those from the blank were mostly more negative than the measured ones.", "threshold_shift_of_all_cells_V": {"mean": -0.511, "standard_error": 0.071, "cells": 113, "mean_from_the_stack_with_no_layer": -0.247}, "r2SCAN": {"vacuum_step_hafnia_less_silica_eV": -0.702, "slab_gap_eV": 0.849, "highest_filled_state_shares": {"O": 0.95, "Si": 0.01, "Hf": 0.01, "La": 0.02, "Tc": 0.0}, "lowest_empty_state_shares": {"O": 0.46, "Si": 0.01, "Hf": 0.02, "La": 0.01, "Tc": 0.51}, "threshold_shift_V": -0.882, "largest_force_left_eV_per_angstrom": 0.463, "dopants": {"La": {"effective_coordination_number": 5.83, "oxygen_bond_angstrom": 2.462, "share_of_its_oxygens_on_Si": 0.29, "share_of_its_oxygens_on_Hf": 0.61}, "Tc": {"effective_coordination_number": 4.67, "oxygen_bond_angstrom": 1.805, "share_of_its_oxygens_on_Si": 0.1, "share_of_its_oxygens_on_Hf": 0.3}}, "Si_O_Si_bridges": 44, "oxygens_on_one_Si": 8, "O_O_bonds": 0}, "structure_from_the_learned_potentials": {"cell_angstrom": [10.5, 10.5, 30.0], "elements": "O O Si O O O O Si O O O Si O O O Si O Si Si O O O O O O O Si O Si Si O O O Si O O Si O Si O Si O O O O Si O O Si O Si O O O O Si O O Si O O Si Si O O Si Si O Si Si O O O Hf O Hf O Hf Hf Hf Hf Hf O O O O O Hf O O O O O O O Hf O Hf O Hf O Hf O O Hf O Hf O Hf O O O Hf O O O O Hf O O O O O Hf O Hf Hf O O O Hf O Hf O O O O Hf O Hf O O O O La O O O O O La La La La O O O O O Tc O O Tc La O O O O", "tags": "011101100111100111110100110110010101000001100110000011000111101100001101111222121222221211121211222122211122121111222122121211211211111122222121111111111111111111111111", "positions_angstrom": [[8.967, 6.445, 8.129], [7.609, 8.775, 12.458], [4.089, 9.702, 16.54], [4.958, 6.756, 9.698], [9.405, 0.626, 8.015], [8.401, 6.136, 12.353], [9.244, 4.832, 10.246], [9.169, 3.607, 6.26], [5.308, 5.463, 5.301], [5.596, 2.242, 13.287], [5.929, 6.84, 12.112], [7.45, 7.3, 11.788], [3.555, 7.778, 11.602], [7.286, 8.563, 7.892], [1.901, 3.538, 7.542], [0.691, 0.235, 11.986], [8.356, 10.398, 10.445], [2.061, 4.382, 8.923], [9.633, 10.352, 9.434], [2.82, 9.45, 9.615], [4.008, 9.13, 7.382], [3.688, 4.62, 8.952], [6.119, 5.39, 7.734], [0.86, 5.498, 8.802], [4.455, 10.371, 11.403], [7.829, 0.992, 12.751], [3.455, 10.267, 8.377], [7.638, 3.586, 11.963], [3.226, 9.278, 11.159], [6.698, 5.622, 6.182], [3.082, 10.198, 5.22], [0.376, 0.431, 10.357], [2.336, 0.606, 7.553], [8.383, 10.144, 12.065], [7.866, 4.524, 5.835], [9.915, 9.911, 12.542], [9.377, 0.523, 6.388], [7.292, 7.122, 5.826], [1.704, 3.716, 5.939], [3.676, 7.601, 5.086], [1.979, 0.696, 5.958], [2.041, 9.8, 12.108], [3.978, 5.115, 11.533], [3.804, 6.419, 7.266], [4.608, 0.813, 8.9], [3.08, 3.755, 11.555], [6.287, 1.74, 10.765], [8.884, 2.026, 5.936], [8.414, 7.812, 8.803], [9.402, 3.874, 7.845], [4.685, 5.792, 8.457], [0.396, 0.261, 5.811], [1.87, 3.826, 10.449], [5.697, 9.502, 16.277], [2.661, 4.949, 5.376], [9.754, 5.168, 8.75], [0.123, 4.007, 5.578], [10.11, 4.176, 12.727], [6.832, 2.213, 12.267], [2.747, 3.561, 13.129], [7.709, 7.462, 10.203], [7.172, 8.71, 6.259], [8.883, 4.647, 11.832], [3.773, 2.323, 11.086], [8.358, 9.813, 5.89], [4.127, 9.036, 5.765], [3.829, 6.07, 5.683], [2.122, 2.226, 5.382], [4.594, 6.575, 11.272], [4.813, 1.228, 10.474], [5.762, 9.239, 5.593], [9.726, 8.77, 9.022], [7.258, 1.575, 21.07], [7.455, 2.935, 19.547], [3.314, 9.874, 15.119], [3.842, 9.376, 23.379], [0.34, 5.494, 24.859], [2.089, 1.539, 24.483], [3.782, 8.188, 19.531], [7.337, 4.132, 23.389], [5.536, 5.481, 20.692], [2.09, 6.791, 24.487], [9.08, 5.542, 22.908], [7.342, 7.939, 24.914], [9.078, 0.291, 22.896], [0.34, 7.937, 24.91], [1.859, 5.323, 14.93], [0.339, 4.128, 23.384], [2.206, 6.716, 19.173], [2.152, 9.405, 19.288], [0.326, 4.699, 17.037], [5.593, 8.261, 23.098], [7.427, 8.074, 17.567], [2.089, 5.541, 22.904], [7.181, 6.698, 21.084], [1.833, 5.995, 17.351], [7.337, 2.686, 24.912], [7.339, 9.377, 23.379], [9.086, 3.015, 23.096], [8.984, 5.588, 20.795], [9.089, 8.261, 23.095], [0.338, 9.376, 23.381], [7.334, 0.244, 24.854], [9.152, 7.134, 19.554], [7.378, 10.195, 17.333], [9.383, 1.938, 19.6], [9.085, 1.541, 24.482], [5.588, 3.015, 23.098], [2.178, 0.306, 20.657], [5.591, 5.543, 22.906], [3.859, 9.534, 21.237], [9.034, 4.442, 19.149], [0.254, 3.042, 18.438], [7.339, 9.494, 21.292], [3.841, 0.242, 24.852], [2.091, 3.012, 23.093], [0.34, 2.685, 24.905], [8.966, 0.347, 20.765], [5.587, 0.292, 22.894], [3.84, 7.936, 24.91], [5.739, 4.015, 19.236], [2.09, 8.262, 23.095], [3.864, 6.743, 20.98], [5.591, 6.79, 24.492], [8.214, 3.469, 14.673], [5.624, 0.38, 20.656], [5.588, 1.537, 24.482], [8.456, 9.845, 19.108], [3.844, 4.234, 21.239], [0.332, 0.244, 24.852], [7.279, 8.122, 19.673], [8.108, 2.998, 17.443], [2.273, 5.345, 20.696], [3.689, 8.267, 17.325], [9.132, 10.136, 16.536], [0.363, 4.757, 21.233], [7.336, 5.495, 24.87], [9.088, 6.792, 24.491], [3.836, 2.684, 24.912], [3.84, 4.128, 23.386], [2.087, 0.289, 22.899], [0.292, 10.063, 21.225], [3.84, 5.494, 24.861], [1.488, 1.557, 19.236], [0.364, 3.181, 14.524], [3.014, 2.83, 15.508], [5.5, 3.449, 16.084], [4.665, 5.371, 14.226], [0.684, 7.53, 16.917], [3.97, 1.456, 20.388], [0.735, 10.102, 17.353], [3.594, 1.125, 13.703], [3.932, 2.57, 18.345], [5.638, 6.832, 16.595], [3.648, 0.496, 17.4], [0.407, 1.981, 16.783], [2.0, 4.182, 18.927], [7.039, 1.333, 15.821], [1.076, 1.436, 12.976], [7.184, 3.058, 15.975], [7.3, 5.342, 16.368], [3.662, 5.258, 16.718], [3.424, 4.498, 14.974], [9.111, 6.355, 17.293], [6.375, 1.304, 18.685], [5.574, 9.343, 19.324], [7.392, 4.24, 21.235], [5.557, 6.809, 19.056]]}, "structure_after_r2SCAN": {"cell_angstrom": [10.5, 10.5, 30.0], "elements": "O O Si O O O O Si O O O Si O O O Si O Si Si O O O O O O O Si O Si Si O O O Si O O Si O Si O Si O O O O Si O O Si O Si O O O O Si O O Si O O Si Si O O Si Si O Si Si O O O Hf O Hf O Hf Hf Hf Hf Hf O O O O O Hf O O O O O O O Hf O Hf O Hf O Hf O O Hf O Hf O Hf O O O Hf O O O O Hf O O O O O Hf O Hf Hf O O O Hf O Hf O O O O Hf O Hf O O O O La O O O O O La La La La O O O O O Tc O O Tc La O O O O", "tags": "011101100111100111110100110110010101000001100110000011000111101100001101111222121222221211121211222122211122121111222122121211211211111122222121111111111111111111111111", "positions_angstrom": [[8.967, 6.445, 8.129], [7.545, 8.841, 12.43], [3.231, 9.62, 16.11], [4.951, 6.758, 9.694], [9.405, 0.626, 8.015], [8.436, 6.209, 12.374], [9.293, 4.898, 10.263], [9.169, 3.607, 6.26], [5.308, 5.463, 5.301], [5.592, 2.542, 13.232], [5.955, 6.805, 12.109], [7.451, 7.344, 11.782], [3.582, 7.772, 11.625], [7.286, 8.563, 7.892], [1.901, 3.538, 7.542], [0.674, 0.191, 11.938], [8.323, 10.427, 10.431], [2.055, 4.393, 8.898], [9.607, 10.358, 9.428], [2.844, 9.42, 9.6], [4.008, 9.13, 7.382], [3.682, 4.621, 8.945], [6.119, 5.39, 7.734], [0.86, 5.498, 8.802], [4.362, 10.39, 11.441], [7.831, 1.119, 12.72], [3.455, 10.267, 8.377], [7.527, 3.718, 11.745], [3.181, 9.259, 11.168], [6.698, 5.622, 6.182], [3.082, 10.198, 5.22], [0.339, 0.444, 10.329], [2.336, 0.606, 7.553], [8.323, 10.216, 12.049], [7.866, 4.524, 5.835], [9.84, 10.0, 12.567], [9.377, 0.523, 6.388], [7.292, 7.122, 5.826], [1.704, 3.716, 5.939], [3.676, 7.601, 5.086], [1.979, 0.696, 5.958], [1.875, 9.62, 11.993], [4.008, 5.104, 11.492], [3.804, 6.419, 7.266], [4.608, 0.813, 8.9], [3.106, 3.759, 11.43], [6.253, 1.688, 10.798], [8.884, 2.026, 5.936], [8.414, 7.812, 8.803], [9.402, 3.874, 7.845], [4.685, 5.792, 8.457], [0.396, 0.261, 5.811], [1.847, 3.822, 10.408], [4.838, 9.311, 15.788], [2.661, 4.949, 5.376], [9.754, 5.168, 8.75], [0.123, 4.007, 5.578], [9.924, 4.066, 12.78], [6.825, 2.338, 12.203], [2.665, 3.572, 12.984], [7.696, 7.474, 10.199], [7.172, 8.71, 6.259], [8.844, 4.702, 11.815], [3.791, 2.354, 11.016], [8.358, 9.813, 5.89], [4.127, 9.036, 5.765], [3.829, 6.07, 5.683], [2.122, 2.226, 5.382], [4.61, 6.581, 11.273], [4.781, 1.188, 10.486], [5.762, 9.239, 5.593], [9.714, 8.773, 9.036], [6.536, 1.407, 20.65], [6.697, 2.768, 19.099], [2.524, 9.828, 14.691], [3.1, 9.192, 22.913], [-0.402, 5.311, 24.393], [1.347, 1.356, 24.016], [3.006, 8.105, 19.091], [6.595, 3.948, 22.923], [4.778, 5.355, 20.237], [1.348, 6.608, 24.021], [8.338, 5.358, 22.442], [6.6, 7.756, 24.448], [8.336, 0.108, 22.43], [-0.402, 7.754, 24.444], [1.158, 5.407, 14.414], [-0.403, 3.945, 22.918], [1.328, 6.747, 18.844], [1.467, 9.464, 18.789], [-0.437, 4.467, 16.612], [4.851, 8.078, 22.632], [6.679, 7.857, 17.026], [1.347, 5.357, 22.438], [6.441, 6.544, 20.588], [0.976, 5.867, 17.082], [6.595, 2.503, 24.446], [6.597, 9.194, 22.913], [8.344, 2.832, 22.63], [8.227, 5.411, 20.328], [8.347, 8.078, 22.629], [-0.404, 9.193, 22.915], [6.592, 0.061, 24.388], [8.374, 6.881, 18.983], [6.353, 10.161, 16.904], [8.613, 1.728, 19.132], [8.343, 1.357, 24.016], [4.846, 2.831, 22.632], [1.464, 0.231, 20.264], [4.849, 5.36, 22.44], [3.142, 9.367, 20.772], [8.27, 4.23, 18.68], [-0.47, 2.91, 18.176], [6.618, 9.3, 20.782], [3.099, 0.058, 24.386], [1.349, 2.828, 22.627], [-0.402, 2.501, 24.439], [8.204, 0.158, 20.311], [4.845, 0.108, 22.428], [3.098, 7.753, 24.444], [4.997, 3.892, 18.798], [1.348, 8.078, 22.629], [3.132, 6.624, 20.521], [4.849, 6.607, 24.026], [7.714, 3.203, 14.45], [4.919, 0.2, 20.22], [4.846, 1.354, 24.016], [7.773, 9.648, 18.57], [3.076, 4.108, 20.753], [-0.41, 0.06, 24.386], [6.545, 7.925, 19.127], [7.002, 3.0, 16.956], [1.52, 5.274, 20.29], [2.846, 8.213, 16.915], [8.054, 10.168, 16.0], [-0.399, 4.575, 20.744], [6.594, 5.311, 24.404], [8.346, 6.608, 24.025], [3.094, 2.5, 24.446], [3.098, 3.945, 22.92], [1.345, 0.106, 22.433], [-0.45, 9.891, 20.709], [3.098, 5.31, 24.395], [0.844, 1.769, 19.203], [-0.354, 2.581, 14.451], [2.019, 2.971, 15.28], [4.411, 3.378, 15.417], [3.86, 5.692, 14.06], [-0.329, 7.266, 16.57], [3.301, 1.294, 19.981], [-0.659, 9.665, 17.199], [3.45, 1.309, 13.99], [3.148, 2.526, 18.029], [4.769, 6.823, 16.101], [3.12, 0.558, 16.82], [-0.327, 1.655, 16.681], [1.251, 4.245, 18.482], [5.878, 1.323, 15.546], [1.094, 1.412, 12.876], [6.24, 3.088, 15.38], [6.28, 5.072, 15.568], [2.831, 5.288, 16.419], [2.632, 4.601, 14.639], [8.204, 5.921, 16.734], [5.655, 1.133, 18.305], [4.859, 9.221, 18.78], [6.66, 4.078, 20.769], [4.775, 6.682, 18.583]]}, "run_times": ["melt and quench of 2 cells with the learned potential PET-MAD, 64 runs (168 atoms): 2,134 to 11,784 s each on 4 vCPUs (AMD EPYC, Intel Xeon).", "r²SCAN relaxation, 128 runs (168 atoms): 155 to 1,141 s each on 16 vCPUs (AMD EPYC, Intel Xeon).", "HSE06 single point, 4 runs (168 atoms): 984 to 2,833 s each on 16 vCPUs (AMD EPYC, Intel Xeon)."]}